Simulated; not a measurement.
{"formula": "YScZn", "space_group": "I4mm", "property": "plasma frequency and Fermi velocity", "method": {"name": "r²SCAN", "program": "The DFT code and BoltzTraP2 26.3.1", "known_error": "In our tests on 28 metals, its plasma frequencies missed the measured ones by 13% in the median and were mostly too high, most of all in the magnets Fe and FeSn, at 1.7 and 2.6 times the measured."}, "notes": ["BoltzTraP2 interpolated the bands from 1102 irreducible k-points. The sums over the Fermi surface are at 300 K, without spin–orbit coupling, averaged over magnetic domains. The plasma frequency is Drude's, unscreened. All electrons are taken to have one mean free path λ, which isn't calculated. Correlations that make electrons heavier are left out.", "These are the figures of the magnetic order that is given, and can change much with that order."], "caution": "The crystal's structure or ground state is in some doubt; see the notes after the results.", "values": {"plasma_frequency_eV": 2.42, "rms_fermi_velocity_1e5_m_per_s": 2.48, "resistivity_times_mean_free_path_1e-16_ohm_m2": 22.3, "lowest_plasma_frequency_eV": 2.01, "highest_plasma_frequency_eV": 2.59, "resistivity_times_mean_free_path_along_best_axis_1e-16_ohm_m2": 19.9, "resistivity_times_mean_free_path_along_worst_axis_1e-16_ohm_m2": 29.5}, "structure": {"cell": {"a": 3.447, "c": 11.848}, "sites": [["Y", "2a", 0, 0, 0], ["Sc", "2a", 0, 0, 0.2897], ["Zn", "2a", 0, 0, 0.6623]], "relaxed_in": "r²SCAN", "starting_structure": "a calculated one from the Alexandria database"}, "ground_state": {"method": "r²SCAN", "program": "dft", "energy_above_hull_meV_per_atom": 57, "magnetic_order": "antiferromagnetic"}, "notes_on_the_results": {"notes": ["The plasma frequency is 2.59 eV in the ab plane and 2.01 along c, with a root mean square of 2.42. On their own k-mesh, these sums have 0.85 states per eV and atom at the Fermi level.", "The resistivity times λ is 19.9 × 10⁻¹⁶ Ω m² in the ab plane and 29.5 along c, with a harmonic mean of 22.3.", "The remaining notes are on the crystal's structure and ground state.", "Another structure of this formula, one from OQMD in space group Pnma, lies 53 meV per atom below the crystal.", "DFT often gives a metal weak moments that the real one lacks, so this one's may not be real."]}, "run_times": {"this_property": ["r²SCAN single point with band energies, 5 runs (6 atoms, 1,600 k-points, spin-polarised): from 29 s (bands at 396 k-points) to 2.5 min (bands at 1,102 k-points) on 16 vCPUs, summing to 5.5 min.", "BoltzTraP2, band interpolation and Boltzmann transport, 3 runs (6 atoms): from 3 s (10 bands, 144 irreducible k-points) to 7 s (14 bands, 1,102 irreducible k-points) on 4 vCPUs (AMD EPYC), summing to 13 s.", "Together these used 89 vCPU-minutes."]}}